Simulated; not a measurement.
{"material": "amorphous SiO₂/largely crystalline HfO₂ with an oxide layer of 75% Dy and 25% Ba", "family": "dipole layers between amorphous silica and largely crystalline hafnia", "design": {"dopant": "Dy", "codopant": "Ba", "share": 25}, "added_cations_1e14_per_cm2": {"Ba": 1.81, "Dy": 5.44}, "method": "Learned potentials made this structure. NEP89 quenched the two films, and PET-MAD relaxed them, and then, with every mass set to 25 u, melted the middle of the stack at 5000 K, held it at 3200 K for 4.5 ps, cooled it to 1400 K in 9 ps and then to 100 K, and relaxed it. r²SCAN in our DFT code at 500 eV (PAW, Γ point, dipole correction) then relaxed it for up to 12 steps, towards 0.12 eV/Å. Atoms tagged 0 stayed where the potentials put them, and those tagged 2 moved as one body. The undoped stacks' and crystalline oxides' values were calculated beforehand in our DFT code, with the same PAW files. A threshold shift is the vacuum step of a blank, which is the same stack with a layer of HfO₂, less this stack's. The learned potential is poor for open 4f shells, so it melted Y in place of Dy, and only the DFT relaxation tells the two apart. There Dy is trivalent, with its 4f electrons held in the core, so their levels are left out of the gap.", "check_against_measurements": "This method missed its check: for six elements, differences between mean shifts were 0.32 V off, where 0.25 was allowed and predicting no change gives 0.44. That supports a large change's direction, and not its size. The other quantities are unchecked. No measured shift was compared for Ba. Measured with Dy alone, in other stacks: about −0.25 V from a 1 nm cap, of which an unknown share reached the interface (Van Elshocht et al., Journal of Vacuum Science and Technology B 27, 209, 2009).", "limits": "There is no silicon channel, gate metal or fixed charge, and the layer was put at the interface by hand. The potentials have no explicit long-range electrostatics. PET-MAD's energies favour large dipoles more than r²SCAN's do, so it probably exaggerates differences between layers. The slab's free faces can set its gap. The melt's height is fixed by an assumed volume for each oxide, which the added thickness mostly repeats.", "note": "This is one small glass. Its step scatters from glass to glass by 0.6 to 1.2 V, depending on the layer, so only the mean of many is a prediction. A state's shares are as our DFT code divides it among the atoms, and another division would give other shares.", "caution": "Some of these results are doubtful; see the notes after them.", "zero_of_the_shifts": "The blank only adds HfO₂ to HfO₂, which should shift nothing, yet its vacuum step lies 0.26 ± 0.05 V from that of the stack with no layer, for an unknown cause. So the zero of these shifts is unsure by about that much, and those from the blank were mostly more negative than the measured ones.", "threshold_shift_of_all_cells_V": {"mean": -0.667, "standard_error": 0.075, "cells": 128, "mean_from_the_stack_with_no_layer": -0.402}, "r2SCAN": {"vacuum_step_hafnia_less_silica_eV": -0.721, "slab_gap_eV": 4.245, "highest_filled_state_shares": {"Si": 0.0, "O": 0.96, "Hf": 0.04, "Dy": 0.0, "Ba": 0.0}, "lowest_empty_state_shares": {"Si": 0.05, "O": 0.61, "Hf": 0.23, "Dy": 0.08, "Ba": 0.04}, "threshold_shift_V": -1.131, "largest_force_left_eV_per_angstrom": 0.293, "dopants": {"Ba": {"effective_coordination_number": 6.22, "oxygen_bond_angstrom": 2.76, "share_of_its_oxygens_on_Si": 0.71, "share_of_its_oxygens_on_Hf": 0.21}, "Dy": {"effective_coordination_number": 5.06, "oxygen_bond_angstrom": 2.245, "share_of_its_oxygens_on_Si": 0.54, "share_of_its_oxygens_on_Hf": 0.46}}, "Si_O_Si_bridges": 42, "oxygens_on_one_Si": 12, "O_O_bonds": 0}, "structure_from_the_learned_potentials": {"cell_angstrom": [10.5, 10.5, 29.0], "elements": "Si Si Si O O O O O Si O O O O O O O O O Si O Si O O O Si O O O O O Si O Si O O Si Si O Si Si Si O O O Si O O O Si O O Si O Si Si O O O O O O O O Si O O O Si Si O Si Si Hf O O Hf Hf O Hf O O O O O O Hf O Hf O Hf Hf O O Hf Hf O O O O Hf O O Hf O O O O Hf Hf Hf O Hf O O O O O Hf O O O O O Hf O Hf Hf O Hf O O O Hf O Hf O O O O O Hf O O O Dy Ba O O O O O Dy Dy O Ba Dy Dy O O O O O Dy", "tags": "1010001100100101101101001010101101011000111101100110110100011001010110001221222122211212222212121222111211211122111121211121212211112222212111211111111111111111111", "positions_angstrom": [[5.594, 8.438, 11.304], [5.356, 6.507, 5.723], [3.944, 1.597, 9.298], [4.18, 5.397, 5.562], [1.628, 4.806, 5.49], [1.114, 8.47, 7.657], [2.358, 1.361, 9.335], [4.676, 4.186, 12.4], [8.049, 5.33, 5.935], [6.78, 2.412, 8.388], [1.57, 1.902, 14.207], [6.089, 2.103, 5.871], [2.906, 4.525, 7.786], [6.597, 4.101, 10.537], [0.042, 10.028, 5.858], [1.312, 3.582, 12.326], [4.2, 2.989, 10.051], [6.75, 5.894, 5.13], [3.103, 5.554, 9.062], [6.641, 1.795, 12.045], [1.043, 8.726, 6.065], [5.471, 8.049, 9.726], [2.514, 9.02, 5.506], [9.442, 9.755, 8.191], [0.814, 1.818, 9.295], [4.476, 9.098, 7.409], [6.464, 9.84, 11.501], [7.927, 3.803, 6.443], [10.023, 9.428, 12.083], [8.487, 1.21, 6.64], [0.842, 4.449, 10.976], [4.096, 8.726, 11.935], [0.017, 8.71, 8.815], [6.134, 7.322, 15.129], [3.513, 2.834, 5.849], [3.359, 9.951, 12.752], [0.403, 2.832, 13.576], [0.571, 7.324, 5.404], [4.574, 1.642, 6.222], [4.758, 7.742, 8.243], [4.99, 4.179, 10.819], [0.124, 0.821, 10.44], [4.743, 0.557, 10.242], [4.386, 0.743, 12.784], [0.358, 5.767, 5.844], [0.594, 3.322, 9.794], [1.016, 8.943, 10.052], [5.62, 6.753, 7.306], [9.351, 6.058, 8.369], [1.952, 5.392, 10.195], [8.67, 4.728, 9.118], [4.083, 9.208, 5.828], [4.476, 5.444, 9.94], [7.158, 7.684, 13.913], [9.804, 0.37, 7.062], [9.65, 7.38, 9.231], [4.896, 7.964, 5.104], [0.142, 5.61, 7.464], [4.504, 1.344, 7.827], [9.572, 2.072, 13.036], [10.223, 5.464, 11.51], [0.369, 1.413, 7.767], [4.37, 0.25, 5.405], [7.695, 3.427, 9.509], [9.456, 5.36, 5.108], [6.307, 7.496, 12.426], [3.315, 7.041, 8.41], [0.733, 10.01, 11.212], [5.566, 0.736, 11.621], [8.207, 6.273, 7.255], [3.06, 4.377, 6.163], [7.349, 2.369, 6.852], [7.882, 5.034, 19.771], [9.894, 5.187, 23.84], [6.398, 7.994, 23.895], [8.601, 10.183, 15.942], [1.148, 9.145, 23.464], [9.896, 10.437, 23.841], [8.145, 3.894, 23.469], [3.386, 1.763, 16.074], [1.146, 7.675, 22.074], [1.145, 5.151, 21.882], [2.895, 5.187, 23.836], [0.972, 6.768, 14.327], [7.914, 6.398, 18.285], [2.896, 1.311, 22.366], [0.054, 8.985, 19.372], [8.148, 9.144, 23.469], [6.393, 2.744, 23.896], [6.395, 1.308, 22.371], [1.146, 3.895, 23.464], [8.144, 2.423, 22.082], [9.61, 3.962, 19.284], [2.897, 6.561, 22.366], [10.199, 2.158, 18.309], [4.655, 10.4, 21.883], [6.997, 9.011, 19.376], [2.897, 7.997, 23.891], [4.652, 5.151, 21.884], [4.647, 3.895, 23.466], [3.004, 1.28, 20.293], [1.194, 3.714, 17.841], [8.804, 8.116, 19.185], [8.147, 7.674, 22.08], [6.137, 3.98, 19.723], [5.041, 2.934, 17.694], [8.145, 5.148, 21.886], [4.659, 5.556, 19.679], [0.894, 5.15, 19.583], [2.775, 7.639, 18.349], [4.649, 7.675, 22.078], [9.894, 1.309, 22.368], [2.948, 9.174, 19.671], [2.674, 8.564, 16.683], [2.77, 6.329, 20.193], [4.731, 0.469, 18.37], [8.146, 10.399, 21.886], [5.318, 1.37, 16.444], [6.396, 5.185, 23.843], [6.44, 10.193, 16.293], [3.362, 3.878, 19.458], [1.19, 0.842, 17.927], [1.145, 10.4, 21.882], [3.214, 3.788, 17.301], [9.899, 7.996, 23.892], [5.109, 9.701, 19.837], [4.65, 9.145, 23.466], [1.144, 2.424, 22.074], [1.338, 10.45, 19.763], [1.099, 6.358, 18.042], [6.15, 1.066, 20.337], [6.413, 6.407, 20.354], [6.398, 6.558, 22.37], [4.647, 2.425, 22.076], [9.896, 6.56, 22.367], [6.397, 10.435, 23.844], [2.898, 10.437, 23.834], [10.213, 1.297, 20.09], [2.894, 2.747, 23.89], [8.618, 8.684, 17.234], [4.73, 2.26, 19.628], [4.814, 7.781, 18.738], [9.897, 2.746, 23.893], [9.784, 6.388, 20.21], [0.696, 5.377, 15.867], [3.58, 7.031, 14.505], [8.277, 6.51, 13.76], [2.759, 4.514, 15.452], [3.036, 9.536, 14.224], [8.577, 2.326, 10.217], [7.907, 9.104, 14.152], [1.835, 0.039, 15.838], [10.082, 7.195, 12.826], [5.649, 2.56, 14.898], [7.481, 3.92, 13.411], [3.606, 2.881, 13.986], [6.421, 8.063, 17.208], [10.378, 10.098, 15.268], [2.074, 10.435, 11.935], [8.866, 1.404, 17.068], [10.287, 3.933, 14.613], [3.903, 5.693, 17.701], [8.593, 0.794, 11.678]]}, "structure_after_r2SCAN": {"cell_angstrom": [10.5, 10.5, 29.0], "elements": "Si Si Si O O O O O Si O O O O O O O O O Si O Si O O O Si O O O O O Si O Si O O Si Si O Si Si Si O O O Si O O O Si O O Si O Si Si O O O O O O O O Si O O O Si Si O Si Si Hf O O Hf Hf O Hf O O O O O O Hf O Hf O Hf Hf O O Hf Hf O O O O Hf O O Hf O O O O Hf Hf Hf O Hf O O O O O Hf O O O O O Hf O Hf Hf O Hf O O O Hf O Hf O O O O O Hf O O O Dy Ba O O O O O Dy Dy O Ba Dy Dy O O O O O Dy", "tags": "1010001100100101101101001010101101011000111101100110110100011001010110001221222122211212222212121222111211211122111121211121212211112222212111211111111111111111111", "positions_angstrom": [[5.628, 8.246, 11.22], [5.356, 6.507, 5.723], [3.97, 1.513, 9.299], [4.18, 5.397, 5.562], [1.628, 4.806, 5.49], [1.114, 8.47, 7.657], [2.388, 1.325, 9.339], [4.663, 4.178, 12.367], [8.049, 5.33, 5.935], [6.78, 2.412, 8.388], [1.471, 1.579, 13.935], [6.089, 2.103, 5.871], [2.906, 4.525, 7.786], [6.675, 4.012, 10.567], [0.042, 10.028, 5.858], [1.254, 3.466, 12.26], [4.294, 2.828, 10.155], [6.75, 5.894, 5.13], [3.158, 5.532, 9.057], [6.622, 1.641, 11.804], [1.043, 8.726, 6.065], [5.557, 7.973, 9.642], [2.514, 9.02, 5.506], [9.442, 9.755, 8.191], [0.848, 1.813, 9.293], [4.476, 9.098, 7.409], [6.443, 9.65, 11.498], [7.927, 3.803, 6.443], [9.846, 9.332, 11.821], [8.487, 1.21, 6.64], [0.872, 4.442, 10.945], [4.11, 8.498, 11.806], [0.017, 8.71, 8.815], [6.084, 6.826, 14.828], [3.513, 2.834, 5.849], [3.454, 9.685, 12.723], [0.327, 2.588, 13.415], [0.571, 7.324, 5.404], [4.574, 1.642, 6.222], [4.758, 7.742, 8.243], [5.063, 4.106, 10.806], [0.267, 0.824, 10.51], [4.781, 0.341, 10.064], [4.291, 0.591, 12.514], [0.358, 5.767, 5.844], [0.663, 3.34, 9.724], [1.081, 8.957, 9.99], [5.62, 6.753, 7.306], [9.351, 6.058, 8.369], [2.091, 5.334, 10.257], [8.676, 4.735, 9.112], [4.083, 9.208, 5.828], [4.582, 5.323, 9.832], [7.138, 7.18, 13.655], [9.804, 0.37, 7.062], [9.646, 7.39, 9.218], [4.896, 7.964, 5.104], [0.142, 5.61, 7.464], [4.504, 1.344, 7.827], [9.486, 1.862, 12.85], [10.306, 5.516, 11.422], [0.369, 1.413, 7.767], [4.37, 0.25, 5.405], [7.745, 3.407, 9.476], [9.456, 5.36, 5.108], [6.301, 7.156, 12.19], [3.315, 7.041, 8.41], [0.711, 9.908, 11.216], [5.557, 0.55, 11.459], [8.207, 6.273, 7.255], [3.06, 4.377, 6.163], [7.349, 2.369, 6.852], [7.939, 4.575, 19.327], [9.961, 4.708, 23.396], [6.464, 7.515, 23.451], [8.669, 9.72, 15.572], [1.215, 8.666, 23.02], [9.963, 9.958, 23.397], [8.212, 3.415, 23.025], [3.273, 1.433, 15.75], [1.213, 7.196, 21.63], [1.211, 4.672, 21.438], [2.962, 4.708, 23.391], [1.027, 6.517, 14.088], [7.99, 5.973, 17.852], [2.963, 0.832, 21.921], [0.096, 8.532, 18.991], [8.215, 8.665, 23.024], [6.46, 2.265, 23.452], [6.462, 0.829, 21.927], [1.212, 3.416, 23.019], [8.21, 1.944, 21.638], [9.644, 3.499, 18.87], [2.964, 6.082, 21.921], [10.26, 1.722, 17.907], [4.721, 9.921, 21.439], [7.033, 8.551, 18.98], [2.964, 7.518, 23.447], [4.718, 4.672, 21.44], [4.713, 3.416, 23.022], [3.082, 0.799, 19.845], [1.264, 3.259, 17.525], [8.849, 7.667, 18.837], [8.214, 7.195, 21.635], [6.214, 3.514, 19.247], [5.108, 2.407, 17.238], [8.212, 4.669, 21.441], [4.725, 5.077, 19.248], [0.942, 4.671, 19.204], [2.816, 7.167, 17.962], [4.715, 7.196, 21.633], [9.961, 0.83, 21.924], [2.987, 8.681, 19.303], [2.488, 8.141, 16.37], [2.83, 5.839, 19.776], [4.757, -0.051, 17.917], [8.212, 9.92, 21.442], [5.204, 0.822, 15.999], [6.462, 4.706, 23.398], [6.549, 9.768, 15.871], [3.471, 3.386, 19.036], [1.235, 0.392, 17.52], [1.211, 9.921, 21.437], [3.248, 3.299, 16.919], [9.966, 7.518, 23.448], [5.131, 9.217, 19.424], [4.716, 8.666, 23.022], [1.211, 1.945, 21.63], [1.401, 9.982, 19.337], [1.123, 5.913, 17.702], [6.221, 0.582, 19.885], [6.48, 5.949, 19.902], [6.464, 6.08, 21.925], [4.713, 1.946, 21.632], [9.962, 6.081, 21.923], [6.463, 9.956, 23.4], [2.964, 9.958, 23.39], [10.277, 0.844, 19.668], [2.961, 2.268, 23.445], [8.694, 8.274, 16.892], [4.822, 1.771, 19.175], [4.859, 7.349, 18.298], [9.963, 2.268, 23.449], [9.828, 5.916, 19.79], [0.763, 5.105, 15.595], [3.613, 6.543, 13.99], [8.268, 6.035, 13.524], [2.743, 4.165, 15.119], [3.531, 9.334, 14.258], [8.71, 2.268, 10.006], [7.99, 8.538, 13.855], [1.768, -0.409, 15.5], [9.979, 7.212, 12.852], [5.533, 2.111, 14.543], [7.463, 3.56, 13.505], [3.504, 2.588, 13.684], [6.505, 7.625, 16.852], [10.402, 9.418, 14.752], [1.948, 9.939, 12.22], [9.019, 0.964, 16.579], [10.215, 3.602, 14.528], [3.94, 5.234, 17.309], [8.568, 0.683, 11.384]]}, "notes_on_the_results": {"known_limit": "Where our DFT code holds a lanthanide's 4f shell in the core, it uses pslibrary's PAW files with an added f projector. That projector was set by agreement with VASP, so a repeat in VASP isn't wholly independent. "}, "run_times": ["melt and quench of 2 cells with the learned potential PET-MAD, 64 runs (163 atoms): 2,041 to 4,757 s each on 4 vCPUs (AMD EPYC, Intel Xeon).", "r²SCAN relaxation in our DFT code, 128 runs (163 atoms): 119 to 1,450 s each on 16 vCPUs (AMD EPYC, Intel Xeon).", "HSE06 single point in our DFT code, 4 runs (163 atoms): 458 to 1,595 s each on 16 vCPUs (AMD EPYC, Intel Xeon)."]}